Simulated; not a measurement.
{"formula": "V4Mn2Zn3C3", "space_group": "C2/c", "property": "plasma frequency and Fermi velocity", "method": {"name": "r²SCAN", "program": "The DFT code and BoltzTraP2 26.3.1", "known_error": "In our tests on 28 metals, its plasma frequencies missed the measured ones by 13% in the median and were mostly too high, most of all in the magnets Fe and FeSn, at 1.7 and 2.6 times the measured."}, "notes": ["BoltzTraP2 interpolated the bands from 1587 irreducible k-points. The sums over the Fermi surface are at 300 K, without spin–orbit coupling. The plasma frequency is Drude's, unscreened. All electrons are taken to have one mean free path λ, which isn't calculated. Correlations that make electrons heavier are left out.", "These are the figures of the magnetic order that is given, and can change much with that order.", "The remaining notes are on the crystal's structure and ground state.", "r²SCAN can give a metal moments that are too large, or that the real one lacks, and can choose the wrong order."], "caution": "The crystal's structure or ground state is in some doubt; see the notes after the results.", "structure": {"cell": {"a": 8.677, "b": 4.991, "c": 13.304, "beta": 102.59}, "sites": [["V", "8f", 0.1114, 0.0879, 0.0838], ["V", "8f", 0.224, 0.0814, 0.4162], ["Mn", "8f", 0.0528, 0.4175, 0.9128], ["Zn", "4e", 0, 0.9126, 0.25], ["Zn", "8f", 0.1639, 0.4197, 0.2506], ["C", "4c", 0.25, 0.25, 0], ["C", "8f", 0.0845, 0.2466, 0.5001]], "relaxed_in": "r²SCAN", "starting_structure": "a calculated one from the Open Quantum Materials Database"}, "values": {"plasma_frequency_eV": 1.83, "rms_fermi_velocity_1e5_m_per_s": 1.68, "resistivity_times_mean_free_path_1e-16_ohm_m2": 27.3, "lowest_plasma_frequency_eV": 1.59, "highest_plasma_frequency_eV": 1.94, "resistivity_times_mean_free_path_along_best_axis_1e-16_ohm_m2": 24.7, "resistivity_times_mean_free_path_along_worst_axis_1e-16_ohm_m2": 33.9, "spin_polarisation_of_current_percent": 1}, "ground_state": {"method": "r²SCAN", "program": "dft", "energy_above_hull_meV_per_atom": 120, "magnetic_order": "ferromagnetic", "kind_of_order_is_decided_in_this_method": false}, "notes_on_the_results": {"notes": ["The plasma frequency is 1.94 eV along a, 1.93 along b and 1.59 normal to the ab plane, with a root mean square of 1.83.", "The resistivity times λ is 24.7 × 10⁻¹⁶ Ω m² along b, 25.1 along a and 33.9 normal to the ab plane, with a harmonic mean of 27.3.", "The mean plasma frequency is 1.30 eV for the majority spin and 1.28 eV for the minority spin, which add in squares. In these sums the two spins have 0.24 and 0.29 states per eV and atom, with root-mean-square velocities of 1.78 and 1.60 × 10⁵ m/s. With one relaxation time, the current's spin polarisation is 1%, in favour of the majority spin.", "The remaining notes are on the crystal's structure and ground state.", "The magnetic order is undecided, since the lowest states are too close to rank with confidence."]}, "run_times": {"this_property": ["r²SCAN single point with band energies, 11 runs (24 atoms, 300 k-points, spin-polarised): from 96 s (bands at 82 k-points) to 4.2 min (bands at 320 k-points) on 16 vCPUs (Intel Xeon), summing to 34 min.", "BoltzTraP2, band interpolation and Boltzmann transport, 4 runs (24 atoms): from 5 s (23 bands, 82 irreducible k-points) to 14 s (25 bands, 1,587 irreducible k-points) on 4 vCPUs, summing to 30 s.", "Together these used 9.1 vCPU-hours."]}}